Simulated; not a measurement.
{"formula": "Sr4RhTaO8", "space_group": "Cmmm", "property": "point defect", "of": {"defect": "W on Ta's site"}, "method": {"name": "HSE06 supercell at one k-point, with the atoms held where r²SCAN left them after a search in PBEsol, and corrected for its size", "program": "VASP 6.6.1, with our DFT code for the band gap and the permittivities, and pydefect 0.10.1 for the correction"}, "notes": ["Charges from +1 to −3 were calculated, in a supercell of 84 atoms whose images lie 11.1 Å apart. There, at one mean-value k-point, away from Γ, VASP relaxed 21 defect structures with PBEsol, and then, with r²SCAN, the best at each charge that the defect held. A relaxation stops, often at its first step in the second functional, once it is predicted to gain under 4 meV more in the first or 8 meV in the second, and that gain is counted. One that runs out of steps may have up to 50 meV left. The size correction (after Kumagai and Oba) uses a static permittivity of 13 to 21 by axis.", "Where W has a partly filled d or f shell, its levels are less sure, since its structures and spins come from semilocal functionals, and a hybrid too can misplace such a shell.", "Each charge's spin was chosen at a k-point that splits degenerate levels, and in PBEsol unless another came close there, so a higher one may be the true one. Only the nearest neighbours are listed, so longer bonds may be left out.", "In such a compound of Rh and Ta, HSE06's gap may be too wide as well as too narrow, and the levels' depths err with it.", "Spin–orbit coupling is left out, though it is strong in the 5d shell of W, so any level or spin that involves that shell is less sure.", "The remaining notes are on the crystal's structure and ground state.", "In our tests on compounds of Rh, Ir, Pd, Pt or Au with oxygen or a halogen, the gap in r²SCAN was typically 30 to 50% narrower than HSE06's, which may itself be too wide."], "caution": "Some of these results are doubtful; see the notes after them.", "structure": {"cell": {"a": 5.574, "b": 12.697, "c": 5.568}, "sites": [["Sr", "4i", 0, 0.3524, 0], ["Sr", "4j", 0, 0.1453, 0.5], ["Rh", "2a", 0, 0, 0], ["Ta", "2c", 0.5, 0, 0.5], ["O", "4i", 0, 0.1642, 0], ["O", "4j", 0, 0.34, 0.5], ["O", "8o", 0.2529, 0, 0.2539]], "relaxed_in": "r²SCAN", "starting_structure": "a guess, made by putting other elements into another crystal's structure, and relaxing or resizing it with learned potentials"}, "values": {"host_band_gap_eV": 3.5, "stable_charges": [1, 0, -1], "transition_levels": [{"charges": "+1/0", "above_valence_band_eV": 2.27, "below_conduction_band_eV": 1.23}, {"charges": "0/-1", "above_valence_band_eV": 3.17, "below_conduction_band_eV": 0.33}]}, "ground_state": {"method": "r²SCAN", "program": "our DFT code", "energy_above_hull_meV_per_atom": 0, "magnetic_order": "none"}, "notes_on_the_results": {"notes": ["VASP then ran HSE06 on four of the defect's structures and on the perfect cell, with the atoms held. Those are the states that were stable in r²SCAN or might become so, with any other spin that lay lowest in PBEsol but that neither of the two could hold, and the hybrid hasn't tested any other charge. The valence-band top is the perfect cell's highest level, moved by r²SCAN's step from its k-point to the true top, and the gap of 3.5 eV is HSE06's by our DFT code. These values leave out spin–orbit coupling, which hardly changes the ground state's gap.", "As the Fermi level rises through the gap, the defect's charge goes from +1 to 0, then −1. (+1/0) lies 2.27 eV above the valence-band top and 1.23 eV below the conduction-band bottom. (0/−1) lies 3.17 eV above the valence-band top and 0.33 eV below the conduction-band bottom.", "Counting from the valence-band top, the study from r²SCAN's energies, in the same gap, has (+1/0) at 2.48 eV; (0/−1) at 2.96 eV.", "At a charge of +1, it has 6 O at 1.90 to 1.98 Å, where Ta had 6 O at 1.94 to 2.03 Å. At a charge of 0, with one unpaired electron and 79% of the atoms' spin on one W, it has 6 O at 1.90 to 2.03 Å, where Ta had 6 O at 1.94 to 2.03 Å. At a charge of −1, with two unpaired electrons and 77% of the atoms' spin on one W, it has 6 O at 1.93 to 2.07 Å, where Ta had 6 O at 1.94 to 2.03 Å.", "At a charge of −1, HSE06 leaves a force of 1.4 eV/Å, net of any in the perfect cell, on an atom, so that state might gain up to some tenths of an eV by relaxing."], "on_the_method": {"known_error": "Twenty donors' levels were 0.13 eV from measured ones on average, but the eight deeper than 0.1 eV were 0.3 off and the worst 1.2."}}, "run_times": {"this_property": ["Our DFT code, r²SCAN single point (14 atoms, 48 k-points): 13 s on 4 vCPUs (Intel Xeon).", "Our DFT code, HSE06 single point with band energies (14 atoms, 48 k-points, bands at 3 k-points): 2.2 min on 16 vCPUs (Intel Xeon).", "Our DFT code, r²SCAN single point with band energies (14 atoms, 162 k-points, bands at 4 k-points): 22 s on 4 vCPUs (Intel Xeon).", "Our DFT code, r²SCAN DFPT Γ-point phonons, permittivity and Born charges with their ground state (14 atoms, 96 k-points, further k-points of its own for the field's response): 52 s on 16 vCPUs (AMD EPYC).", "pydefect, finite-size charge corrections, 25 runs: 2 to 4 s each on 4 vCPUs (Intel Xeon), summing to 63 s.", "Its runs, timed or not, include those on the perfect crystal, and the semilocal search for the defect's structures."]}}